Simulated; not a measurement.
{"step": "CCHCHCHC* → CHCHCHC* + C*", "face": "ZrSi₂(021)", "about": "Part of a network of reactions for the thermal atomic layer deposition of ZrSi2 on itself. The slab was cut from the crystal at rev-vdW-DF2's lattice (a = 3.698, b = 14.789, c = 3.674 Å), and is 8.9 Å thick, with its lowest 56% of atoms held and Si outermost. In rev-vdW-DF2 it had the lowest surface energy, by only 2.8%, of 36 endings of 9 low-index faces that aren't polar, each in its smallest cell, at chemical potentials midway between those of the film's equilibria with its two neighbouring solids. In rev-vdW-DF2's tests of this slab with Cl, CO and an adatom, a finer k-mesh than the energies' moved an energy of adsorption by up to 0.02 eV (1.3%), a wider cell (where the site was the same) by 0.03 eV (2.3%), and more held layers by 0.10 eV (7.1%), where the percentages are of those energies' mean size. By rev-vdW-DF2's static energies this ending would take up more Si even at the film's Si-poor limit, so a lone fragment here binds to a face that would probably be partly covered.", "method": "Plane-wave PAW DFT in our DFT code. rev-vdW-DF2 made the structures and vibrations, from starts that learned potentials proposed, and r²SCAN+rVV10, optB88-vdW and RPBE are single points on those structures. optB88-vdW is close kin to rev-vdW-DF2, so their agreement shows little, and RPBE has no dispersion, so it binds large fragments too weakly. A star marks what is adsorbed. Each fragment is alone in its cell on a clean face, where a film that grows is crowded and rough. Energies are electronic, with no zero-point energy unless they say so. The slab is Zr18Si36, with its lowest 30 atoms held, in a cell of 0.92 nm² by 25 Å, with a dipole correction. Its k-mesh is 2×2 shifted for structures and 3×3 for energies, which are extrapolated from a Gaussian smearing of 0.2 eV. Each energy had a search for lower electronic states. rev-vdW-DF2's also tested for a magnet, and the other methods have spin only where it found one. Wavenumbers are with the slab held still, so by the reduced mass the stretch of a bond to one of its atoms is too low, by up to about half where that atom is much the lighter. Reactants and products are each at their lowest found, and apart, from runs that aren't among those timed here. Atoms count as bonded within 1.22 times the sum of their covalent radii plus 0.1 Å, and hollows of different stacking aren't told apart.", "search": "The learned potential PET-MAD began 18 scans and 40 guesses with the bonds half made, and refined the lowest, which it also tried at 24 other places. Another learned potential climbed from 32 copies of the lowest tops. DFT tried 2 of the lowest paths, and a lower one may exist. Moves between sites and conformers are taken to be faster than the step. One calculator jumped between all these structures, which is the likely cause of any warning on its trajectory's energy.", "known_errors": ["Against 15 barriers of small molecules on Ru, Rh, Ir and NiAl, derived from measurements (three are those of functionals that match molecular beams, one of them RPBE), the mean absolute error was 0.41 eV (46% of the mean size) in rev-vdW-DF2, 0.50 (55%) in r²SCAN+rVV10, 0.35 (39%) in optB88-vdW and 0.16 (18%) in RPBE. On average rev-vdW-DF2 put the 7 from the gas 0.56 eV (77%) too low, the 5 splittings on the surface 0.29 eV (31%) too low and the 3 recombinations 0.28 eV (22%) too high. In rev-vdW-DF2, 29 differences between them of over 0.2 eV (0.87 on average) were 58% off, and 86% had the right sign. So rev-vdW-DF2 missed our pass mark (0.2 eV and 25%, with differences under 50% off and 85% right in sign). RPBE met it. Trends between faces are barely tested. No measured case had a halogen, a precursor or a large ligand, or was on Mo or a silicide.", "A random 162 steps were searched again on PET-MAD alone, about three times as hard and from another seed. In rev-vdW-DF2 its top was over 0.1 eV lower (about 14% of a typical barrier) in 24, and that much higher in 11. Only 10 of the lower ones were converged saddles that lead to the products, and those were at most 0.5 eV lower.", "As a test of the program alone, VASP made r²SCAN+rVV10 single points on the same structures for 1099 steps of smaller fragments without spin. Its barriers differed from our DFT code's by a mean 0.004 eV (0.6% of their mean size), and by at most 0.03."], "outcome": "The top is a saddle that was converged on DFT's forces, with a negative curvature along its mode. DFT relaxations from its two sides gave the structures before and after it. Those could stop at 0.05 eV/Å, so either may be a shelf and no true minimum.", "top_above_the_reactants_eV": {"rev-vdW-DF2": 0.88, "r²SCAN+rVV10": 0.93, "optB88-vdW": 0.89, "RPBE": 0.98, "range": "0.10 eV, 11% of their mean size (0.05 eV without RPBE)"}, "reaction_energy_eV": {"rev-vdW-DF2": -0.61, "r²SCAN+rVV10": -0.61, "optB88-vdW": -0.53, "RPBE": -0.19, "range": "0.42 eV, 87% of their mean size (0.08 eV without RPBE)", "signs": "agree"}, "rates": {"about": "By transition-state theory, at kT/h over the highest in free energy of the top and the two sides, with no tunnelling, diffusion or count of equivalent paths. Where two fragments meet, a constant is per site, and is to be multiplied by both coverages. The adsorbate's atoms vibrate harmonically on a rigid slab, with imaginary modes and those under 50 cm⁻¹ raised to that, which understates the entropy of what is loosely bound.", "°C": [200, 300, 400], "forward": {"rev-vdW-DF2_zero_point_change_to_the_top_eV": -0.06, "rev-vdW-DF2_prefactor_over_the_top_at_300_°C_per_s": "2.3e+12", "log10_rate_constant_per_s": {"rev-vdW-DF2": [3.6, 5.2, 6.3], "r²SCAN+rVV10": [3.0, 4.6, 5.8], "optB88-vdW": [3.5, 5.1, 6.2], "RPBE": [2.5, 4.2, 5.5], "range": [1.1, 1.0, 0.8], "range_without_RPBE": [0.6, 0.6, 0.5]}}, "backward": {"rev-vdW-DF2_zero_point_change_to_the_top_eV": -0.01, "rev-vdW-DF2_prefactor_over_the_top_at_300_°C_per_s": "1.3e+13", "log10_rate_constant_per_s": {"rev-vdW-DF2": [-2.7, 0.1, 2.1], "r²SCAN+rVV10": [-3.2, -0.4, 1.7], "optB88-vdW": [-1.9, 0.7, 2.6], "RPBE": [0.8, 2.9, 4.5], "range": [4.0, 3.3, 2.8], "range_without_RPBE": [1.3, 1.1, 0.9]}}}, "in_rev-vdW-DF2": {"apart": {"CCHCHCHC*": "C to 1 Si and 1 Zr; C to 2 Si and 2 Zr", "C*": "C to 2 Si and 2 Zr", "CHCHCHC*": "C to 2 Si and 2 Zr; C to 1 Zr (×2); C to 1 Si and 2 Zr; H to 1 Zr"}, "along_the_path": {"before": {"eV_against_the_top_on_the_structures_mesh": -0.55, "parting_C1–C2_Å": 1.52, "bonded": "C to 2 Si and 2 Zr (×2); C to 1 Si"}, "top": {"eV_against_the_top_on_the_structures_mesh": 0.0, "parting_C1–C2_Å": 2.18, "bonded": "C to 2 Si and 2 Zr (×2); C to 1 Si"}, "after": {"eV_against_the_top_on_the_structures_mesh": -0.25, "parting_C1–C2_Å": 3.1, "bonded": "C to 2 Si and 2 Zr (×2); C to 1 Si"}}, "at_the_top": {"bonds_to_the_slab_Å": {"C1–Si(s)": [1.81, 1.95], "C1–Zr(s)": [2.26, 2.38], "C2–Si(s)": [1.86], "C8–Si(s)": [1.9, 2.04], "C8–Zr(s)": [2.48, 2.54]}, "own_bonds_Å": {"C2–H3": 1.09, "C2–C4": 1.4, "C4–H5": 1.09, "C4–C6": 1.39, "C6–H7": 1.1, "C6–C8": 1.44}, "bader_charge_e": -4.11, "bader_charges_e": {"C1": -1.99, "C2": -0.63, "H3": 0.06, "C4": -0.01, "H5": 0.03, "C6": -0.02, "H7": 0.02, "C8": -1.58}, "work_function_eV": {"clean": 4.95, "with_it": 4.42}, "d_band_centre_of_the_bonded_atoms_when_clean_eV": 1.29, "largest_move_of_a_slab_atom_Å": 0.35, "wavenumbers_cm-1": "209i 110 194 260 306 338 419 491 514 657 713 757 792 846 909 1026 1060 1165 1226 1409 1418 3005 3068 3102", "structure_Å": "C1 0.00 0.00 0.08; C2 0.84 -0.73 1.96; H3 0.02 -1.34 2.36; C4 1.48 0.27 2.69; H5 1.19 0.57 3.70; C6 2.50 0.94 2.02; H7 3.01 1.77 2.52; C8 2.82 0.63 0.65; Zr(s) -0.74 -1.61 -1.33; Zr(s) 1.34 1.47 -1.23; Si(s) -1.43 1.07 -0.21; Si(s) 1.65 -1.01 0.32; Zr(s) 4.25 -0.55 -1.00; Si(s) 3.91 2.06 0.00"}}, "run_times": ["a search for a fragment's poses with the learned potential PET-MAD (62 atoms): 467 s on 16 vCPUs (AMD EPYC).", "a search for a step's saddles with the learned potential PET-MAD (62 atoms): 388 s on 16 vCPUs (AMD EPYC).", "rev-vdW-DF2 search for a saddle and its ends in our DFT code, with the learned potential PET-MAD choosing the steps (62 atoms): 310 s on 16 vCPUs (Intel Xeon).", "rev-vdW-DF2 relaxation of a slab in our DFT code (54 atoms): 18 s on 16 vCPUs (AMD EPYC).", "rev-vdW-DF2 single point on a slab in our DFT code, with a search for lower electronic states, 3 runs (54 to 62 atoms): 11 to 507 s each on 16 vCPUs (AMD EPYC, Intel Xeon).", "r²SCAN+rVV10 single point on a slab in our DFT code, with a search for lower electronic states, 2 runs (54 to 62 atoms): 105 to 143 s each on 16 vCPUs (Intel Xeon).", "optB88-vdW single point on a slab in our DFT code, with a search for lower electronic states, 2 runs (54 to 62 atoms): 50 to 67 s each on 16 vCPUs (Intel Xeon).", "RPBE single point on a slab in our DFT code, with a search for lower electronic states, 2 runs (54 to 62 atoms): 16 to 67 s each on 16 vCPUs (AMD EPYC, Intel Xeon).", "searches for saddles and their ends with a learned potential, and not DFT (62 atoms): 24 s on one shared H100.", "rev-vdW-DF2 force constants of an adsorbate by finite differences in our DFT code, 2 runs (62 atoms): 164 to 350 s each on 16 vCPUs (AMD EPYC, Intel Xeon)."]}